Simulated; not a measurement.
{"series": "A molecule breaks one of a surface atom's bonds (the proton's relay: H₂O; the surface: Si₀.₅Ge₀.₅(100), with OH on each dimer's Si and H on its Ge, on alternate sides of the row; the site: 6; the bond: to *Si (a back bond); the atom's end groups: (OH); the atom's bonds to the solid: 3)", "what_changes": "the etchant", "about": "These values are gathered from the members' own records, and the series may have further members that aren't given here. A pair of members is compared in the methods that have both. The methods disagree on it if two put it in opposite orders, each by more than any stated margin, and it's otherwise too close to tell if one is within that margin. Signs are counted likewise. A percentage is null where the mean size is within the margin. Agreement between methods doesn't show that they're right.", "quantities": [{"quantity": "the barrier from the lowest earlier minimum on the surface to the saddle, in eV", "methods_and_checks": ["Plane-wave PAW DFT on slabs in VASP 6.6.1, with no zero-point terms. A learned potential proposed the structures, r²SCAN+rVV10 converged them, and any other method is a single point on those. Where 17 saddles from the same search were set against experiments, mostly for small molecules on silicon and metals, r²SCAN+rVV10's energy from the gas was off by 0.38 eV on average (70% of their mean size), and too low in 16. Against seven measured activation energies of eliminations from silanes, halodisilanes and germanes in the gas, r²SCAN+rVV10 with zero-point terms was off by 0.18 eV on average (8%), and missed our mark on the changes between like reactions (0.28 eV off, or about 100% of their mean size). On those molecules ωB97M-V (7%) and CCSD(T) (5%) met our marks. The highest step of one atom's removal didn't predict the measured activation energies of eight whole etches of Si and SiO₂, and missed our mark. Three of those, all by halogens or their atoms, had a stage for which no path to a stable product was found, and the other five were off by 0.8 eV on average (about 80%). These checks, and any counts of repeated searches, are from calculations in our DFT code, another code. The quickest 26 of 28 steps that were searched afresh in both codes had the same sort of outcome, though in one a search found only a part of the path. Their r²SCAN+rVV10 barriers and other energies differed by a mean 0.018 eV (under 2%), and by at most 0.05 eV but for two reaction energies (0.13 and 0.28 eV), whose searches probably found different products. The other 2 weren't compared. RPBE has no dispersion term, so can put a state that dispersion binds, as it does a large adsorbed molecule, far too high. The methods' agreement is therefore also counted without it. A value “on a cluster” is a hybrid's on the slab, corrected to the named method on a cluster that is cut from it, and so isn't independent of that hybrid's."], "members": [{"member": "HF", "note": "Its own record lists a doubt.", "r²SCAN+rVV10": 1.49, "HSE06-D3(BJ)": 1.71, "rev-vdW-DF2": 1.47, "RPBE": 1.78, "ωB97M-V on a cluster": 1.75}, {"member": "H₂O", "note": "Its own record lists a doubt.", "r²SCAN+rVV10": 1.8, "HSE06-D3(BJ)": 1.89, "rev-vdW-DF2": 1.76, "RPBE": 2.1, "ωB97M-V on a cluster": 1.94}], "agreement": {"margin": 0.03, "all methods but RPBE and ωB97M-V on a cluster": {"on_each_member's_sign": {"agree": 2, "disagree": 0}, "on_each_pair's_order": {"agree": 1, "disagree": 0}}, "all methods": {"on_each_member's_sign": {"agree": 2, "disagree": 0}, "on_each_pair's_order": {"agree": 1, "disagree": 0}}, "HSE06-D3(BJ) against r²SCAN+rVV10": {"on_each_member's_sign": {"agree": 2, "disagree": 0}, "on_each_pair's_order": {"agree": 1, "disagree": 0}, "mean_difference": 0.155, "mean_absolute_difference_as_percent_of_the_mean_size": 9.4, "mean_absolute_difference_in_changes_between_members_as_percent_of_their_mean_size": 41.9}, "rev-vdW-DF2 against r²SCAN+rVV10": {"on_each_member's_sign": {"agree": 2, "disagree": 0}, "on_each_pair's_order": {"agree": 1, "disagree": 0}, "mean_difference": -0.03, "mean_absolute_difference_as_percent_of_the_mean_size": 1.8, "mean_absolute_difference_in_changes_between_members_as_percent_of_their_mean_size": 6.5}, "RPBE against r²SCAN+rVV10": {"on_each_member's_sign": {"agree": 2, "disagree": 0}, "on_each_pair's_order": {"agree": 1, "disagree": 0}, "mean_difference": 0.295, "mean_absolute_difference_as_percent_of_the_mean_size": 17.9, "mean_absolute_difference_in_changes_between_members_as_percent_of_their_mean_size": 3.2}, "ωB97M-V on a cluster against r²SCAN+rVV10": {"on_each_member's_sign": {"agree": 2, "disagree": 0}, "on_each_pair's_order": {"agree": 1, "disagree": 0}, "mean_difference": 0.2, "mean_absolute_difference_as_percent_of_the_mean_size": 12.2, "mean_absolute_difference_in_changes_between_members_as_percent_of_their_mean_size": 38.7}}}, {"quantity": "the largest rise on the whole way from the reactants to the products, any desorption included, in eV", "methods_and_checks": ["Plane-wave PAW DFT on slabs in VASP 6.6.1, with no zero-point terms. A learned potential proposed the structures, r²SCAN+rVV10 converged them, and any other method is a single point on those. Where 17 saddles from the same search were set against experiments, mostly for small molecules on silicon and metals, r²SCAN+rVV10's energy from the gas was off by 0.38 eV on average (70% of their mean size), and too low in 16. Against seven measured activation energies of eliminations from silanes, halodisilanes and germanes in the gas, r²SCAN+rVV10 with zero-point terms was off by 0.18 eV on average (8%), and missed our mark on the changes between like reactions (0.28 eV off, or about 100% of their mean size). On those molecules ωB97M-V (7%) and CCSD(T) (5%) met our marks. The highest step of one atom's removal didn't predict the measured activation energies of eight whole etches of Si and SiO₂, and missed our mark. Three of those, all by halogens or their atoms, had a stage for which no path to a stable product was found, and the other five were off by 0.8 eV on average (about 80%). These checks, and any counts of repeated searches, are from calculations in our DFT code, another code. The quickest 26 of 28 steps that were searched afresh in both codes had the same sort of outcome, though in one a search found only a part of the path. Their r²SCAN+rVV10 barriers and other energies differed by a mean 0.018 eV (under 2%), and by at most 0.05 eV but for two reaction energies (0.13 and 0.28 eV), whose searches probably found different products. The other 2 weren't compared. RPBE has no dispersion term, so can put a state that dispersion binds, as it does a large adsorbed molecule, far too high. The methods' agreement is therefore also counted without it. A value “on a cluster” is a hybrid's on the slab, corrected to the named method on a cluster that is cut from it, and so isn't independent of that hybrid's."], "members": [{"member": "HF", "note": "Its own record lists a doubt.", "r²SCAN+rVV10": 1.49, "HSE06-D3(BJ)": 1.71, "rev-vdW-DF2": 1.47, "RPBE": 1.78, "ωB97M-V on a cluster": 1.75}, {"member": "H₂O", "note": "Its own record lists a doubt.", "r²SCAN+rVV10": 1.8, "HSE06-D3(BJ)": 1.89, "rev-vdW-DF2": 1.76, "RPBE": 2.1, "ωB97M-V on a cluster": 1.94}], "agreement": {"margin": 0.03, "all methods but RPBE and ωB97M-V on a cluster": {"on_each_member's_sign": {"agree": 2, "disagree": 0}, "on_each_pair's_order": {"agree": 1, "disagree": 0}}, "all methods": {"on_each_member's_sign": {"agree": 2, "disagree": 0}, "on_each_pair's_order": {"agree": 1, "disagree": 0}}, "HSE06-D3(BJ) against r²SCAN+rVV10": {"on_each_member's_sign": {"agree": 2, "disagree": 0}, "on_each_pair's_order": {"agree": 1, "disagree": 0}, "mean_difference": 0.155, "mean_absolute_difference_as_percent_of_the_mean_size": 9.4, "mean_absolute_difference_in_changes_between_members_as_percent_of_their_mean_size": 41.9}, "rev-vdW-DF2 against r²SCAN+rVV10": {"on_each_member's_sign": {"agree": 2, "disagree": 0}, "on_each_pair's_order": {"agree": 1, "disagree": 0}, "mean_difference": -0.03, "mean_absolute_difference_as_percent_of_the_mean_size": 1.8, "mean_absolute_difference_in_changes_between_members_as_percent_of_their_mean_size": 6.5}, "RPBE against r²SCAN+rVV10": {"on_each_member's_sign": {"agree": 2, "disagree": 0}, "on_each_pair's_order": {"agree": 1, "disagree": 0}, "mean_difference": 0.295, "mean_absolute_difference_as_percent_of_the_mean_size": 17.9, "mean_absolute_difference_in_changes_between_members_as_percent_of_their_mean_size": 3.2}, "ωB97M-V on a cluster against r²SCAN+rVV10": {"on_each_member's_sign": {"agree": 2, "disagree": 0}, "on_each_pair's_order": {"agree": 1, "disagree": 0}, "mean_difference": 0.2, "mean_absolute_difference_as_percent_of_the_mean_size": 12.2, "mean_absolute_difference_in_changes_between_members_as_percent_of_their_mean_size": 38.7}}}, {"quantity": "the saddle's energy from the gas, in eV", "methods_and_checks": ["Plane-wave PAW DFT on slabs in VASP 6.6.1, with no zero-point terms. A learned potential proposed the structures, r²SCAN+rVV10 converged them, and any other method is a single point on those. Where 17 saddles from the same search were set against experiments, mostly for small molecules on silicon and metals, r²SCAN+rVV10's energy from the gas was off by 0.38 eV on average (70% of their mean size), and too low in 16. Against seven measured activation energies of eliminations from silanes, halodisilanes and germanes in the gas, r²SCAN+rVV10 with zero-point terms was off by 0.18 eV on average (8%), and missed our mark on the changes between like reactions (0.28 eV off, or about 100% of their mean size). On those molecules ωB97M-V (7%) and CCSD(T) (5%) met our marks. The highest step of one atom's removal didn't predict the measured activation energies of eight whole etches of Si and SiO₂, and missed our mark. Three of those, all by halogens or their atoms, had a stage for which no path to a stable product was found, and the other five were off by 0.8 eV on average (about 80%). These checks, and any counts of repeated searches, are from calculations in our DFT code, another code. The quickest 26 of 28 steps that were searched afresh in both codes had the same sort of outcome, though in one a search found only a part of the path. Their r²SCAN+rVV10 barriers and other energies differed by a mean 0.018 eV (under 2%), and by at most 0.05 eV but for two reaction energies (0.13 and 0.28 eV), whose searches probably found different products. The other 2 weren't compared. RPBE has no dispersion term, so can put a state that dispersion binds, as it does a large adsorbed molecule, far too high. The methods' agreement is therefore also counted without it. A value “on a cluster” is a hybrid's on the slab, corrected to the named method on a cluster that is cut from it, and so isn't independent of that hybrid's."], "members": [{"member": "HF", "note": "Its own record lists a doubt.", "r²SCAN+rVV10": 0.15, "HSE06-D3(BJ)": 0.49, "rev-vdW-DF2": 0.22, "RPBE": 1.16, "ωB97M-V on a cluster": 0.55}, {"member": "H₂O", "note": "Its own record lists a doubt.", "r²SCAN+rVV10": 0.45, "HSE06-D3(BJ)": 0.64, "rev-vdW-DF2": 0.48, "RPBE": 1.53, "ωB97M-V on a cluster": 0.71}], "agreement": {"margin": 0.03, "all methods but RPBE and ωB97M-V on a cluster": {"on_each_member's_sign": {"agree": 2, "disagree": 0}, "on_each_pair's_order": {"agree": 1, "disagree": 0}}, "all methods": {"on_each_member's_sign": {"agree": 2, "disagree": 0}, "on_each_pair's_order": {"agree": 1, "disagree": 0}}, "HSE06-D3(BJ) against r²SCAN+rVV10": {"on_each_member's_sign": {"agree": 2, "disagree": 0}, "on_each_pair's_order": {"agree": 1, "disagree": 0}, "mean_difference": 0.265, "mean_absolute_difference_as_percent_of_the_mean_size": 88.3, "mean_absolute_difference_in_changes_between_members_as_percent_of_their_mean_size": 50.0}, "rev-vdW-DF2 against r²SCAN+rVV10": {"on_each_member's_sign": {"agree": 2, "disagree": 0}, "on_each_pair's_order": {"agree": 1, "disagree": 0}, "mean_difference": 0.05, "mean_absolute_difference_as_percent_of_the_mean_size": 16.7, "mean_absolute_difference_in_changes_between_members_as_percent_of_their_mean_size": 13.3}, "RPBE against r²SCAN+rVV10": {"on_each_member's_sign": {"agree": 2, "disagree": 0}, "on_each_pair's_order": {"agree": 1, "disagree": 0}, "mean_difference": 1.04, "mean_absolute_difference_as_percent_of_the_mean_size": 348.3, "mean_absolute_difference_in_changes_between_members_as_percent_of_their_mean_size": 23.3}, "ωB97M-V on a cluster against r²SCAN+rVV10": {"on_each_member's_sign": {"agree": 2, "disagree": 0}, "on_each_pair's_order": {"agree": 1, "disagree": 0}, "mean_difference": 0.33, "mean_absolute_difference_as_percent_of_the_mean_size": 110.0, "mean_absolute_difference_in_changes_between_members_as_percent_of_their_mean_size": 46.7}}}, {"quantity": "the adsorption energy, in eV", "methods_and_checks": ["Plane-wave PAW DFT on slabs in VASP 6.6.1, with no zero-point terms. A learned potential proposed the structures, r²SCAN+rVV10 converged them, and any other method is a single point on those. Where 17 saddles from the same search were set against experiments, mostly for small molecules on silicon and metals, r²SCAN+rVV10's energy from the gas was off by 0.38 eV on average (70% of their mean size), and too low in 16. Against seven measured activation energies of eliminations from silanes, halodisilanes and germanes in the gas, r²SCAN+rVV10 with zero-point terms was off by 0.18 eV on average (8%), and missed our mark on the changes between like reactions (0.28 eV off, or about 100% of their mean size). On those molecules ωB97M-V (7%) and CCSD(T) (5%) met our marks. The highest step of one atom's removal didn't predict the measured activation energies of eight whole etches of Si and SiO₂, and missed our mark. Three of those, all by halogens or their atoms, had a stage for which no path to a stable product was found, and the other five were off by 0.8 eV on average (about 80%). These checks, and any counts of repeated searches, are from calculations in our DFT code, another code. The quickest 26 of 28 steps that were searched afresh in both codes had the same sort of outcome, though in one a search found only a part of the path. Their r²SCAN+rVV10 barriers and other energies differed by a mean 0.018 eV (under 2%), and by at most 0.05 eV but for two reaction energies (0.13 and 0.28 eV), whose searches probably found different products. The other 2 weren't compared. RPBE has no dispersion term, so can put a state that dispersion binds, as it does a large adsorbed molecule, far too high. The methods' agreement is therefore also counted without it. A value “on a cluster” is a hybrid's on the slab, corrected to the named method on a cluster that is cut from it, and so isn't independent of that hybrid's."], "members": [{"member": "HF", "note": "Its own record lists a doubt.", "r²SCAN+rVV10": -1.34, "HSE06-D3(BJ)": -1.22, "rev-vdW-DF2": -1.25, "RPBE": -0.62, "ωB97M-V on a cluster": -1.2}, {"member": "H₂O", "note": "Its own record lists a doubt.", "r²SCAN+rVV10": -1.35, "HSE06-D3(BJ)": -1.25, "rev-vdW-DF2": -1.28, "RPBE": -0.57, "ωB97M-V on a cluster": -1.23}], "agreement": {"margin": 0.03, "all methods but RPBE and ωB97M-V on a cluster": {"on_each_member's_sign": {"agree": 2, "disagree": 0}, "on_each_pair's_order": {"agree": 0, "disagree": 0, "too_close_to_tell": 1}}, "all methods": {"on_each_member's_sign": {"agree": 2, "disagree": 0}, "on_each_pair's_order": {"agree": 0, "disagree": 0, "too_close_to_tell": 1}}, "HSE06-D3(BJ) against r²SCAN+rVV10": {"on_each_member's_sign": {"agree": 2, "disagree": 0}, "on_each_pair's_order": {"agree": 0, "disagree": 0, "too_close_to_tell": 1}, "mean_difference": 0.11, "mean_absolute_difference_as_percent_of_the_mean_size": 8.2, "mean_absolute_difference_in_changes_between_members_as_percent_of_their_mean_size": null}, "rev-vdW-DF2 against r²SCAN+rVV10": {"on_each_member's_sign": {"agree": 2, "disagree": 0}, "on_each_pair's_order": {"agree": 0, "disagree": 0, "too_close_to_tell": 1}, "mean_difference": 0.08, "mean_absolute_difference_as_percent_of_the_mean_size": 5.9, "mean_absolute_difference_in_changes_between_members_as_percent_of_their_mean_size": null}, "RPBE against r²SCAN+rVV10": {"on_each_member's_sign": {"agree": 2, "disagree": 0}, "on_each_pair's_order": {"agree": 0, "disagree": 0, "too_close_to_tell": 1}, "mean_difference": 0.75, "mean_absolute_difference_as_percent_of_the_mean_size": 55.8, "mean_absolute_difference_in_changes_between_members_as_percent_of_their_mean_size": null}, "ωB97M-V on a cluster against r²SCAN+rVV10": {"on_each_member's_sign": {"agree": 2, "disagree": 0}, "on_each_pair's_order": {"agree": 0, "disagree": 0, "too_close_to_tell": 1}, "mean_difference": 0.13, "mean_absolute_difference_as_percent_of_the_mean_size": 9.7, "mean_absolute_difference_in_changes_between_members_as_percent_of_their_mean_size": null}}}, {"quantity": "the reaction energy, in eV", "methods_and_checks": ["Plane-wave PAW DFT on slabs in VASP 6.6.1, with no zero-point terms. A learned potential proposed the structures, r²SCAN+rVV10 converged them, and any other method is a single point on those. Where 17 saddles from the same search were set against experiments, mostly for small molecules on silicon and metals, r²SCAN+rVV10's energy from the gas was off by 0.38 eV on average (70% of their mean size), and too low in 16. Against seven measured activation energies of eliminations from silanes, halodisilanes and germanes in the gas, r²SCAN+rVV10 with zero-point terms was off by 0.18 eV on average (8%), and missed our mark on the changes between like reactions (0.28 eV off, or about 100% of their mean size). On those molecules ωB97M-V (7%) and CCSD(T) (5%) met our marks. The highest step of one atom's removal didn't predict the measured activation energies of eight whole etches of Si and SiO₂, and missed our mark. Three of those, all by halogens or their atoms, had a stage for which no path to a stable product was found, and the other five were off by 0.8 eV on average (about 80%). These checks, and any counts of repeated searches, are from calculations in our DFT code, another code. The quickest 26 of 28 steps that were searched afresh in both codes had the same sort of outcome, though in one a search found only a part of the path. Their r²SCAN+rVV10 barriers and other energies differed by a mean 0.018 eV (under 2%), and by at most 0.05 eV but for two reaction energies (0.13 and 0.28 eV), whose searches probably found different products. The other 2 weren't compared. RPBE has no dispersion term, so can put a state that dispersion binds, as it does a large adsorbed molecule, far too high. The methods' agreement is therefore also counted without it. A value “on a cluster” is a hybrid's on the slab, corrected to the named method on a cluster that is cut from it, and so isn't independent of that hybrid's."], "members": [{"member": "HF", "note": "Its own record lists a doubt. It's to the lowest product found, which is at another bond or site than the path. The path's own is -0.83 eV in r²SCAN+rVV10.", "r²SCAN+rVV10": -1.04, "HSE06-D3(BJ)": -0.81, "rev-vdW-DF2": -0.91, "RPBE": -0.48}, {"member": "H₂O", "note": "Its own record lists a doubt.", "r²SCAN+rVV10": -0.63, "HSE06-D3(BJ)": -0.43, "rev-vdW-DF2": -0.53, "RPBE": -0.03, "ωB97M-V on a cluster": -0.63}], "agreement": {"margin": 0.03, "all methods but RPBE and ωB97M-V on a cluster": {"on_each_member's_sign": {"agree": 2, "disagree": 0}, "on_each_pair's_order": {"agree": 1, "disagree": 0}}, "all methods": {"on_each_member's_sign": {"agree": 1, "disagree": 0, "too_close_to_tell": 1}, "on_each_pair's_order": {"agree": 1, "disagree": 0}}, "HSE06-D3(BJ) against r²SCAN+rVV10": {"on_each_member's_sign": {"agree": 2, "disagree": 0}, "on_each_pair's_order": {"agree": 1, "disagree": 0}, "mean_difference": 0.215, "mean_absolute_difference_as_percent_of_the_mean_size": 25.7, "mean_absolute_difference_in_changes_between_members_as_percent_of_their_mean_size": 7.3}, "rev-vdW-DF2 against r²SCAN+rVV10": {"on_each_member's_sign": {"agree": 2, "disagree": 0}, "on_each_pair's_order": {"agree": 1, "disagree": 0}, "mean_difference": 0.115, "mean_absolute_difference_as_percent_of_the_mean_size": 13.8, "mean_absolute_difference_in_changes_between_members_as_percent_of_their_mean_size": 7.3}, "RPBE against r²SCAN+rVV10": {"on_each_member's_sign": {"agree": 1, "disagree": 0, "too_close_to_tell": 1}, "on_each_pair's_order": {"agree": 1, "disagree": 0}, "mean_difference": 0.58, "mean_absolute_difference_as_percent_of_the_mean_size": 69.5, "mean_absolute_difference_in_changes_between_members_as_percent_of_their_mean_size": 9.8}}}]}